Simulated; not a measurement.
{"formula": "V4CP2N", "space_group": "P-3m1", "property": "relaxed structure and formation energy", "method": {"name": "r²SCAN", "program": "dft", "known_error": "On compounds other than oxides and halides in our tests, it missed measured formation enthalpies by 0.06 eV per atom and volumes by 1.6% on average. Its competing phases and elements may have used any of our builds. Put on one zero, their energies agreed within 0.13 meV per atom in nine of ten, but about one magnetic run in fifty ended in another state."}, "notes": ["A learned potential took the relaxation's first steps, and DFT finished it. No distortion of lower symmetry was looked for, except any that an order of spins or orbitals brings, so the crystal may be unstable against one.", "The hull is built from a list of measured and predicted phases of these elements, in the same method. Most of those were relaxed by a learned potential and then loosely by DFT, which in a few left the potential's cell as it was.", "In our tests the cohesive energies of 22 transition metals missed by 0.4 eV per atom on average, and a compound carries its elements' errors in proportion.", "The states at the Fermi level are averaged over about 0.1 eV.", "A label such as V1 counts that element's sites, in the structure's order.", "Our list of phases has no other structure of this formula, so none was compared."], "structure": {"cell": {"a": 3.06, "c": 10.815}, "sites": [["V", "2d", "1/3", "2/3", 0.0981], ["V", "2d", "1/3", "2/3", 0.4055], ["C", "1a", 0, 0, 0], ["P", "2d", "1/3", "2/3", 0.7488], ["N", "1b", 0, 0, 0.5]], "relaxed_in": "r²SCAN", "before_relaxation": {"source": "a calculated one from the Open Quantum Materials Database", "space_group": "P-3m1", "cell": {"a": 3.037, "c": 10.995}, "sites": [["V", "2d", "1/3", "2/3", 0.0976], ["V", "2d", "1/3", "2/3", 0.4057], ["C", "1a", 0, 0, 0], ["P", "2d", "1/3", "2/3", 0.7491], ["N", "1b", 0, 0, 0.5]]}}, "values": {"formation_energy_eV_per_atom": -0.881, "energy_above_hull_meV_per_atom": 78, "cohesive_energy_eV_per_atom": 5.61, "band_gap_eV": 0.0, "states_at_fermi_level_per_eV_per_atom": 0.56, "unenhanced_sommerfeld_coefficient_mJ_per_K2_per_mol_of_atoms": 1.32, "density_g_per_cm3": 5.52, "volume_Å3_per_atom": 10.96, "magnetic_order": "none", "list_of_orders": [{"order": "spins opposed in all of the V2–V2 pairs at 2.70 Å and all at 4.08 Å (0.3 μB on V)", "energy_meV_per_magnetic_atom": -1.3}, {"order": "no moments", "energy_meV_per_magnetic_atom": 0}], "dimensions_of_bonding": 3, "is_polar": false, "nearest_neighbours_Å": {"V–N": 2.04, "V–C": 2.06, "V–P": 2.42}, "neighbours": {"V1": "3 C at 2.06 Å, 3 P at 2.42 Å and 10 V (3 at 2.76, 6 at 3.06 and 1 at 3.32 Å) [VC₃P₃ octahedron, angles 78 to 96°]", "V2": "3 N at 2.04 Å, 3 P at 2.43 Å and 10 V (3 at 2.70, 6 at 3.06 and 1 at 3.32 Å) [VN₃P₃ octahedron, angles 78 to 97°]", "C": "6 V at 2.06 Å", "P": "6 V (3 at 2.42 and 3 at 2.43 Å)", "N": "6 V at 2.04 Å"}, "lowest_mixture_of_other_formulas": [{"formula": "V2CP", "space_group": "P6_3/mmc", "share_of_atoms": 0.5, "formation_energy_eV_per_atom": -0.783, "structure_is_from": "the Materials Project"}, {"formula": "VN", "space_group": "P-6m2", "share_of_atoms": 0.25, "formation_energy_eV_per_atom": -1.355, "structure_is_from": "the Materials Project"}, {"formula": "VP", "space_group": "P6_3/mmc", "share_of_atoms": 0.25, "formation_energy_eV_per_atom": -0.918, "structure_is_from": "the Materials Project"}], "energy_above_that_mixture_meV_per_atom": 78}, "notes_on_the_results": {"notes": ["Through its 3 C and 3 P, V1 shares a face with 1 V, edges with 9 V, and corners with 9 V (V–C/P–V 137 to 180°). Through its 3 P and 3 N, V2 shares a face with 1 V, edges with 9 V, and corners with 9 V (V–N/P–V 137 to 180°).", "The formation energy is relative to bcc V, graphite, black P (measured enthalpies usually start from red P or else from white P, which lies higher) and N₂ molecules.", "No state is clearly lower than this one, of those found from eight collinear starts. The list's distances and energies, per magnetic atom, are from rougher runs with fewer k-points, on the structure relaxed from parallel spins. With the two compared states relaxed and with the full k-points, the lowest of them lies 0.1 meV per magnetic atom below this state, which is too little to count. The atoms that count as magnetic here are half of the V."]}, "run_times": {"relaxation_and_ground_state": ["The learned potential PET-OMat, first guess at the structure, which DFT may not use (8 atoms): 10 s on 4 vCPUs (Intel Xeon).", "r²SCAN single point, 13 runs: from 7 s (8 atoms, 450 k-points, light settings) to 25 s (16 atoms, 225 k-points, spin-polarised, light settings) on 4 vCPUs (AMD EPYC), summing to 2.9 min.", "r²SCAN single point, 8 runs (spin-polarised): from 12 s to 40 s (both of those: 16 atoms, 288 k-points, light settings) on 16 vCPUs (AMD EPYC), summing to 2.5 min.", "r²SCAN relaxation (8 atoms, 576 k-points, 7 steps): 9 s on 16 vCPUs (AMD EPYC).", "r²SCAN single point with band energies (8 atoms, 676 k-points, bands at 282 k-points): 7 s on 16 vCPUs (AMD EPYC).", "Together these used 57 vCPU-minutes."]}}